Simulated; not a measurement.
{"formula": "GaN", "space_group": "F-43m", "property": "cell", "units": {"volume": "Å³ per atom", "a": "Å"}, "notes": ["A calculated cell leaves out zero-point and thermal expansion, unless its method names them.", "The starting structure is a calculated one from the Open Quantum Materials Database, with 2 atoms in the primitive cell.", "A method without structure_from relaxed the crystal itself. Its time sums all of its runs on this crystal, with any search of magnetic orders. A method with structure_from starts from that ground state, whose runs its time leaves out, and so does one with relaxed_again_from, which then relaxes the crystal by its own method. Runs on elements and free atoms, which many crystals share, are mostly left out too. Machines differ, so like runs' times can differ severalfold. K-points are counted before symmetry."], "calculated": {"the local density approximation": [{"method": "LDA", "program": "our DFT code", "values": {"volume": 11.05, "a": 4.455}, "vCPU_hours": 0.011, "longest_run": "Our DFT code, LDA relaxation (2 atoms, 432 k-points, 5 steps): 3 s on 4 vCPUs (AMD EPYC)"}], "GGAs": [{"method": "AM05", "program": "VASP 6.6.1", "values": {"volume": 11.41, "a": 4.502}}, {"method": "BLYP", "program": "our DFT code", "values": {"volume": 12.14, "a": 4.596}, "vCPU_hours": 0.012, "longest_run": "Our DFT code, BLYP relaxation (2 atoms, 7×7×7 k-mesh, 7 steps): 4 s on 4 vCPUs (AMD EPYC)"}, {"method": "PBE", "program": "our DFT code", "values": {"volume": 11.76, "a": 4.548}, "vCPU_hours": 0.011, "longest_run": "Our DFT code, PBE relaxation (2 atoms, 7×7×7 k-mesh, 5 steps): 5 s on 4 vCPUs (Intel Xeon)"}, {"method": "PBEsol", "program": "our DFT code", "values": {"volume": 11.37, "a": 4.498}, "vCPU_hours": 0.01, "longest_run": "Our DFT code, PBEsol single point (2 atoms, 7×7×7 k-mesh, spin-polarised): 2 s on 4 vCPUs (AMD EPYC)"}, {"method": "revPBE", "program": "our DFT code", "values": {"volume": 11.96, "a": 4.574}, "vCPU_hours": 0.011, "longest_run": "Our DFT code, revPBE relaxation (2 atoms, 7×7×7 k-mesh, 5 steps): 3 s on 4 vCPUs (AMD EPYC)"}, {"method": "RPBE", "program": "our DFT code", "values": {"volume": 12.04, "a": 4.584}, "vCPU_hours": 0.01, "longest_run": "Our DFT code, RPBE relaxation (2 atoms, 7×7×7 k-mesh, 7 steps): 3 s on 4 vCPUs (AMD EPYC)"}], "GGAs with dispersion forces": [{"method": "BEEF-vdW", "program": "VASP 6.6.1", "values": {"volume": 11.9, "a": 4.565}}, {"method": "optB86b-vdW", "program": "VASP 6.6.1", "values": {"volume": 11.6, "a": 4.528}}, {"method": "optB88-vdW", "program": "VASP 6.6.1", "values": {"volume": 11.72, "a": 4.543}}, {"method": "PBE+D3", "program": "our DFT code", "values": {"volume": 11.52, "a": 4.517}, "vCPU_hours": 0.012, "longest_run": "Our DFT code, PBE+D3 relaxation (2 atoms, 7×7×7 k-mesh, 4 steps): 4 s on 4 vCPUs (Intel Xeon)"}, {"method": "rev-vdW-DF2", "program": "VASP 6.6.1", "values": {"volume": 11.63, "a": 4.532}}, {"method": "revPBE+D3", "program": "our DFT code", "values": {"volume": 11.48, "a": 4.512}, "vCPU_hours": 0.012, "longest_run": "Our DFT code, revPBE+D3 relaxation (2 atoms, 7×7×7 k-mesh, 4 steps): 3 s on 4 vCPUs (AMD EPYC)"}, {"method": "rVV10", "program": "VASP 6.6.1", "values": {"volume": 11.97, "a": 4.575}}, {"method": "vdW-DF-cx", "program": "VASP 6.6.1", "values": {"volume": 11.49, "a": 4.513}}, {"method": "vdW-DF2", "program": "VASP 6.6.1", "values": {"volume": 12.47, "a": 4.638}}, {"method": "vdW-DF3-opt2", "program": "VASP 6.6.1", "values": {"volume": 11.59, "a": 4.526}}], "meta-GGAs": [{"method": "LAK", "program": "VASP 6.6.1", "values": {"volume": 11.76, "a": 4.548}}, {"method": "MS2", "program": "VASP 6.6.1", "values": {"volume": 11.46, "a": 4.508}}, {"method": "OFR2", "program": "VASP 6.6.1", "values": {"volume": 11.46, "a": 4.509}}, {"method": "revTPSS", "program": "VASP 6.6.1", "values": {"volume": 11.6, "a": 4.528}}, {"method": "r²SCAN", "program": "our DFT code", "values": {"volume": 11.37, "a": 4.498}, "vCPU_hours": 0.0067, "longest_run": "Our DFT code, r²SCAN single point (2 atoms, 7×7×7 k-mesh, spin-polarised): 2 s on 4 vCPUs (Intel Xeon)"}, {"method": "r²SCAN+D3", "program": "our DFT code", "values": {"volume": 11.27, "a": 4.485}, "vCPU_hours": 0.016, "longest_run": "Our DFT code, r²SCAN+D3 single point (2 atoms, 7×7×7 k-mesh, spin-polarised): 3 s on 4 vCPUs (AMD EPYC)"}, {"method": "r²SCAN+D4", "program": "our DFT code", "values": {"volume": 11.26, "a": 4.483}, "vCPU_hours": 0.014, "longest_run": "Our DFT code, r²SCAN+D4 relaxation (2 atoms, 7×7×7 k-mesh, 4 steps): 4 s on 4 vCPUs (AMD EPYC)"}, {"method": "r²SCAN+rVV10", "program": "our DFT code", "values": {"volume": 11.3, "a": 4.488}, "vCPU_hours": 0.021, "longest_run": "Our DFT code, r²SCAN+rVV10 relaxation (2 atoms, 7×7×7 k-mesh, 4 steps): 6 s on 4 vCPUs (AMD EPYC)"}, {"method": "r²SCAN-L", "program": "VASP 6.6.1", "values": {"volume": 11.55, "a": 4.521}}, {"method": "SCAN", "program": "VASP 6.6.1", "values": {"volume": 11.37, "a": 4.498}}], "hybrid functionals": [{"method": "B3LYP", "program": "our DFT code", "values": {"volume": 11.68, "a": 4.537}, "vCPU_hours": 0.14, "longest_run": "Our DFT code, B3LYP relaxation (2 atoms, 6×6×6 k-mesh, 4 steps): 25 s on 16 vCPUs (AMD EPYC)"}, {"method": "HSE06", "program": "our DFT code", "values": {"volume": 11.37, "a": 4.498}, "vCPU_hours": 0.084, "longest_run": "Our DFT code, HSE06 relaxation (2 atoms, 6×6×6 k-mesh, 2 steps): 15 s on 16 vCPUs (AMD EPYC)"}, {"method": "HSE06+D3", "program": "our DFT code", "values": {"volume": 11.13, "a": 4.465}, "vCPU_hours": 0.08, "longest_run": "Our DFT code, HSE06+D3 relaxation (2 atoms, 6×6×6 k-mesh, 4 steps): 7 s on 16 vCPUs (AMD EPYC)"}, {"method": "HSEsol", "program": "our DFT code", "values": {"volume": 11.13, "a": 4.465}, "vCPU_hours": 0.14, "longest_run": "Our DFT code, HSEsol relaxation (2 atoms, 6×6×6 k-mesh, 4 steps): 25 s on 16 vCPUs (AMD EPYC)"}, {"method": "PBE0", "program": "our DFT code", "values": {"volume": 11.37, "a": 4.497}, "vCPU_hours": 0.12, "longest_run": "Our DFT code, PBE0 relaxation (2 atoms, 6×6×6 k-mesh, 3 steps): 18 s on 16 vCPUs (AMD EPYC)"}, {"method": "r²SCAN0", "program": "our DFT code", "values": {"volume": 11.17, "a": 4.471}, "vCPU_hours": 0.12, "longest_run": "Our DFT code, r²SCAN0 relaxation (2 atoms, 6×6×6 k-mesh, 4 steps): 21 s on 16 vCPUs (AMD EPYC)"}, {"method": "r²SCANh", "program": "our DFT code", "values": {"volume": 11.29, "a": 4.486}, "vCPU_hours": 0.12, "longest_run": "Our DFT code, r²SCANh relaxation (2 atoms, 6×6×6 k-mesh, 4 steps): 20 s on 16 vCPUs (AMD EPYC)"}]}}